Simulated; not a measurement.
{"formula": "Ag2Al", "space_group": "Cm", "property": "Bader charges", "method": {"name": "r²SCAN, with Bader's analysis of the density", "program": "our DFT code", "known_error": "In our tests on over 100 crystals, our DFT code's and VASP's mean charges of an element differed by 0.01 e in the median, and by about 0.3 e at most, in perchlorates, where our DFT code's match a calculation with all the electrons."}, "notes": ["Sites are numbered by element in the order of the structure's list, and are given only where an element's atoms differ by 0.05 e or more.", "A Bader charge is not an oxidation state: in a salt it's usually smaller, and in an alloy it also counts how the atoms share the space.", "Our own script averages the atoms' charges, and gives any maximum of the density on a bond between two like atoms of a non-metal or metalloid to those atoms.", "Electrons between the atoms, as in an electride, count as an atom's unless the density has a maximum there."], "structure": {"cell": {"a": 10.395, "b": 2.925, "c": 6.717, "beta": 102.99}, "sites": [["Ag", "2a", 0, 0, 0], ["Ag", "2a", 0.0577, 0, 0.5949], ["Ag", "2a", 0.3343, 0, 0.6632], ["Ag", "2a", 0.6815, 0, 0.311], ["Al", "2a", 0.3986, 0, 0.2761], ["Al", "2a", 0.7186, 0, 0.9227]], "relaxed_in": "r²SCAN", "starting_structure": "a calculated one from the Alexandria database"}, "values": {"mean_charges_e": {"Ag": -0.45, "Al": 0.91}, "charges_of_unlike_sites_e": {"Ag1": -0.56, "Ag2": -0.38, "Ag3": -0.34, "Ag4": -0.53, "Al1": 0.94, "Al2": 0.87}, "mean_basin_volumes_Å3": {"Ag": 18.7, "Al": 12.3}}, "ground_state": {"method": "r²SCAN", "program": "our DFT code", "energy_above_hull_meV_per_atom": 13, "magnetic_order": "none"}, "notes_on_the_results": {"notes": ["The remaining notes are on the crystal's structure and ground state.", "Another structure of this formula, one built by analogy with a form of Ag₂Ga, in space group P-62m, lies 11 meV per atom below the crystal."]}, "run_times": {"this_property": ["Our DFT code, r²SCAN single point with Bader charges (6 atoms, 972 k-points): 42 s on 4 vCPUs (AMD EPYC)."]}}